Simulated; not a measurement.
{"formula": "Hf2Ni6Pt", "space_group": "C2/m", "property": "orbital make-up of the electronic states", "method": {"name": "r²SCAN, with Löwdin's projections of the states", "program": "our DFT code", "known_error": "In our tests on 61 crystals, our DFT code and VASP agreed within 0.05 eV on a centre and 1 point on a share nine times in ten, but another choice of orbitals often changes a share by 10 to 60% of itself, and typically moves a centre by 0.1 eV, or by 0.3 for an early metal's d and 0.7 for a metal's p."}, "notes": ["Our DFT code projects the states on free atoms' orbitals, made orthogonal by Löwdin's method, and our own script averages over energy, so counts and shares are approximate.", "A shell's centre is the mean energy of the middle 80% of its filled states, over all its element's atoms, and its marks are the means around their 10% and 90% points. Its count includes its share of the bonds, so a formally empty shell has one too.", "Energies are from the Fermi level, and states are counted down to −12 eV, or −17 for Hf 5d. A shell may have gaps between its marks, so its centre is a mean and needn't be a level. Weight in a distant band can pull a mark far out, and the centre too.", "Densities of states are of both spins, and are converged to about 5%, except beside narrow peaks and in dips. Those at the Fermi level are averaged over about 0.1 eV, so beside a steep edge they take in its tail.", "The rest of the states lies in shells that aren't named, such as most elements' outer s, or in no orbital, as between the atoms. Most metals' empty p shells aren't projected on, so their neighbours' counts and shares take in part of that weight.", "These states are calculated without spin–orbit coupling, which would split Hf 5d and Pt 5d."], "values": {"filled_shells": {"Hf 5d": {"electrons_per_atom": 3.1, "centre_eV": -2.89, "lower_mark_eV": -5.5, "upper_mark_eV": -0.6}, "Ni 3d": {"electrons_per_atom": 8.8, "centre_eV": -1.89, "lower_mark_eV": -3.6, "upper_mark_eV": -0.6}, "Pt 5d": {"electrons_per_atom": 8.9, "centre_eV": -4.65, "lower_mark_eV": -5.9, "upper_mark_eV": -1.4}}, "states_at_the_fermi_level_per_eV_per_atom": 0.75, "mean_states_per_eV_per_atom_in_ranges_from_the_fermi_level": {"−1.5 to 0 eV": 1.92, "−0.3 to 0 eV": 1.03, "0 to 0.3 eV": 0.63, "0 to 1.5 eV": 0.54}, "shares_at_the_fermi_level_percent": {"Ni 3d": 68, "Hf 5d": 15, "Pt 5d": 5, "the rest": 12}, "states_at_the_fermi_level_per_eV_per_atom_of_its_element": {"Hf 5d": 0.52, "Ni 3d": 0.77, "Pt 5d": 0.34}}, "structure": {"cell": {"a": 4.603, "b": 8.556, "c": 6.304, "beta": 107.3}, "sites": [["Hf", "4i", 0.3806, 0, 0.7202], ["Ni", "4e", 0.25, 0.25, 0], ["Ni", "8j", 0.1394, 0.1692, 0.3487], ["Pt", "2a", 0, 0, 0]], "relaxed_in": "r²SCAN", "starting_structure": "a calculated one, made by putting other elements into a structure from the Materials Project or the Crystallography Open Database and relaxing it with the learned potential PET-OMat"}, "ground_state": {"method": "r²SCAN", "program": "our DFT code", "energy_above_hull_meV_per_atom": 81, "magnetic_order": "none"}, "notes_on_the_results": {"notes": ["Within 1.5 eV of the Fermi level the density of states, per eV and atom and averaged over about 0.1 eV, is highest (2.82) at −0.95 eV. It stays above half of that from −1.63 to −0.33 eV, which reaches beyond those 1.5 eV. Within 1.5 eV of the Fermi level it is lowest (0.42) at +0.95 eV."]}, "run_times": {"this_property": ["Our DFT code, r²SCAN single point with density of states (9 atoms, 486 k-points, 3,179-point k-mesh for the density of states): 60 s on 16 vCPUs (AMD EPYC)."]}}